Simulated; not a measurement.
{"formula": "NdNi4Si", "space_group": "Cmmm", "property": "Bader charges", "method": {"name": "r²SCAN, with Bader's analysis of the density", "program": "our DFT code", "known_error": "In our tests on ten compounds of lanthanides with 4f in the core, our DFT code's charge on the lanthanide was 0.03 to 0.08 e higher than VASP's, and no other element's differed by more."}, "notes": ["A Bader charge is not an oxidation state: in a salt it's usually smaller, and in an alloy it also counts how the atoms share the space.", "Our own script averages the atoms' charges, and gives any maximum of the density on a bond between two like atoms of a non-metal or metalloid to those atoms.", "Electrons between the atoms, as in an electride, count as an atom's unless the density has a maximum there.", "The remaining notes are on the crystal's structure and ground state.", "Nd is calculated as trivalent, with its 4f electrons held in the core, so their moment and levels are left out. Its PAW file is pslibrary's, regenerated with an added f projector that was set by agreement with VASP."], "structure": {"cell": {"a": 5.136, "b": 8.215, "c": 3.93}, "sites": [["Nd", "2a", 0, 0, 0], ["Ni", "4f", 0.25, 0.25, 0.5], ["Ni", "4i", 0, 0.3423, 0], ["Si", "2c", 0.5, 0, 0.5]], "relaxed_in": "r²SCAN", "starting_structure": "a calculated one from the Materials Project"}, "values": {"mean_charges_e": {"Nd": 1.52, "Ni": -0.39, "Si": 0.02}, "mean_basin_volumes_Å3": {"Nd": 17.4, "Ni": 13.0, "Si": 13.6}}, "ground_state": {"method": "r²SCAN", "program": "our DFT code", "energy_above_hull_meV_per_atom": 0, "magnetic_order_without_4f_moments": "none"}, "run_times": {"this_property": ["Our DFT code, r²SCAN single point with Bader charges (6 atoms, 1,100 k-points): 30 s on 4 vCPUs (AMD EPYC)."]}}